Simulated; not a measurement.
{"subject": "A step of wet etching: the Ge–H bond of GeH(SiH₃)₂–H, attacked in water by HF with H₃O⁺, with 3 further water molecules", "context": "The cluster is a free molecule that stands for one site of SiGe, with no lattice to hold it. The etchant is met in acidified HF. Clusters and etchants are crossed systematically, so this needn't be a workable etch, and one step's rate isn't a film's etch rate.", "cluster_smiles": "[SiH3][GeH:1]([SiH3])[H:2]", "etchant_smiles": "[FH:3].[OH3+]", "numbered_atoms": "1 is the centre, 2 leaves it, and 3 or an atom like it attacks. Protons on N, O, S and halogens are free to move, so the names are of the starting forms.", "total_charge": 1, "method": {"search": "A learned potential (OrbMol-v2), with a correction for the solvent that we fitted to DFT, searched at random for the complexes, intermediates and saddles, with protons passing directly or by way of the other molecules. It kept only paths on which the named etchant breaks the named bond, though a water may bind the centre too, and which leave the cluster's other bonds whole. So an attack by another of the molecules, on another bond or on a capping group may be faster. Most of that search ran on a quicker network that we taught to copy the potential, which then refined the lowest. All structures are closed shells, so no path by way of radicals, or of the solid's own electrons and holes, was searched.", "structures_and_vibrations": "B3LYP-D4 in PySCF, in a C-PCM continuum of water with SMD's radii (but at least 2 Å for metals), then converged the lowest candidates, followed each saddle downhill to both its ends by relaxations in short steps, and gave the vibrations, by differences of its forces. Its basis is def2-SVP on H to F, and def2-TZVP on heavier atoms without the main groups' f functions, with diffuse functions on N, chalcogens and halogens. Every structure, vibration and energy here is from DFT or beyond. ", "energies": "Final energies are single points by PySCF, in the def2-TZVPD basis with density fitting, in SMD's continuum of water at 25 °C, with SMD18's radii for Br and I and at least 2 Å for each metal. Elements past Kr have def2's scalar-relativistic core potentials, and there is no other relativity, no spin–orbit coupling and no counterpoise correction. The second continuum is C-PCM, with 1.2 times the van der Waals radii (1.32 Å for H, and at least 2.4 Å for metals) and no surface tensions. The values in a vacuum are on the same structures. There most ions with two or more negative charges don't bind their last electrons, which only the basis holds in. CCSD(T) is a composite estimate of its basis limit in a vacuum, with ωB97M-V's solvation energy added: Hartree–Fock in quadruple zeta, MP2's correlation extrapolated from triple and quadruple zeta (both by PySCF), and Psi4's DLPNO-CCSD(T) less its local MP2 in triple zeta, with its normal cut-offs, but for a tight one on pairs and looser ones on triples. The bases are jun-cc-pV(n+d)Z for H, B to F and Al to Cl, cc-pwCVnZ for the d block, and aug-cc-pwCVnZ less its highest diffuse shell for the heavier p block, with core potentials from Cu on. The d block's outer cores and the heavier p block's d shells are correlated, and other cores are frozen. On 14 small reactions of ours, the local approximation was 0.014 eV (0.6% of their mean size) from canonical CCSD(T) on average, and at most 0.04 eV (3%), and bound every complex a little too weakly.", "charges_and_bond_orders": "Charges, Wiberg's bond orders (both in intrinsic atomic orbitals) and frontier levels are ωB97M-V's in SMD. Atoms are numbered by their lines in that point's own structure, and angles are in degrees.", "free_energies": "A free energy adds to each method's energy the zero-point and thermal terms of a rigid rotor and harmonic oscillator, with Grimme's free-rotor entropy for soft modes, at 1 mol/L. Each state is the lowest arrangement that was found for it, with no symmetry number or entropy of conformers, so values are for one bond. Changes of conformer and of hydrogen bonds, the moves of protons away from an intermediate's centre or within the reactants' and products' complexes, and a metal's uptake of water are all taken to be fast.", "barriers_and_rates": "The barrier is the largest rise in free energy along the path, from the separate reactants, their complex, or any intermediate that is reached before that rise's top. B3LYP-D4, with estimated thermal terms, judges which minima off the path are so reached. But where such a minimum seemed deep enough to raise the barrier, and its way in lay within about 30 kJ/mol of that top, ωB97M-V at 25 °C settles it for all methods. Every method's barrier is along the path that is lowest by ωB97M-V, which needn't be its own lowest. Rates are Eyring's, with no tunnelling or recrossing. The continuum is that of pure water at 25 °C at every temperature, which is a rough stand-in for a hot or concentrated bath, and its own entropy is counted in the energy. Bringing molecules together costs a gas's entropy here, so a barrier from the separate reactants probably grows too fast with temperature, by roughly 15 kJ/mol in 100 K, and these rates give no reliable activation energy."}, "known_errors": "These calculations missed their check against measurements, in every method. On 31 measured rates of molecules in water, ωB97M-V's barriers are 13 kJ/mol (17%) off on average, which is over a hundredfold in rate. It orders 49 of 53 clearly different pairs of molecules' rates rightly, but its differences are about as far off as the measured ones are large. Against 19 etch rates of Si, Ge and their compounds, each taken as one site's barrier, it's 27 kJ/mol (30%) off, and orders only 16 of 21 clear pairs rightly, so it doesn't predict selectivities. Its 22 activation energies are 30 kJ/mol (51%) too low on average. No molecule tested an oxidation, fluoride's attack on Si, or any bond of Si or Ge but Si–O, and nothing tested HfO₂, ZrO₂, a low-k film or any III–V compound but AlN. For bonds of Ge, ωB97M-V rightly makes SiGe slower than Si in TMAH, but with a barrier 40 kJ/mol (46%) too high. That of Ge in H₂O₂ is 57 (83%) too high, which wrongly makes it slower than Si there, though it really etches far faster. In our own tests, three new searches in place of the one, with an earlier and less thorough way of following them up, moved 102 barriers by 4 kJ/mol (6%) on average, 13 of them by over 10, and by at most 26. Converging and vibrating the structures again in a triple-zeta basis on every atom moved 21 smaller cases' barriers by 1.2 kJ/mol (1.4%) on average, and by at most 4. The forces leave out the grid's response. Adding it, on a finer grid, moved 34 structures' free energies by 0.3 kJ/mol on average (0.4% of a typical barrier), and by at most 3.", "separate_reactants": {"about": "The zero of every level is the cluster alone at 1 mol/L, and the etchant together with its waters at 1 mol/L, each in the continuum. That leaves out the coming together of HF and H₃O⁺ from a dilute bath, whose free energy is +21 kJ/mol by ωB97M-V at 1 mol/L, from three waters round each.", "cluster": {"centre": "Ge2", "centre's_charge": 0.05, "centre's_neighbours": [{"atoms": "Ge2–H7", "group": "H, which leaves", "length_ang": 1.545, "bond_order": 0.97, "charge": -0.07}, {"atoms": "Ge2–Si1", "group": "SiH₃", "length_ang": 2.391, "bond_order": 1.0, "charge": 0.44, "angle_from_the_leaving_atom": 109}, {"atoms": "Ge2–Si3", "group": "SiH₃", "length_ang": 2.391, "bond_order": 1.0, "charge": 0.44, "angle_from_the_leaving_atom": 109}, {"atoms": "Ge2–H8", "group": "H", "length_ang": 1.545, "bond_order": 0.97, "charge": -0.07, "angle_from_the_leaving_atom": 107}], "highest_filled_eV": -9.633, "lowest_empty_eV": 1.108}, "etchant_with_its_waters": {"molecules": "HF + H₃O⁺ + 3 H₂O", "highest_filled_eV": -12.274, "imaginary_modes_counted_as_real_per_cm": ["30i"]}}, "mechanism": "direct: no adduct of the new group was found to lie on the path", "lowest_path_found": [{"point": "the reactants' complex", "molecules": "GeSi₂H₈ + HF + H₃O⁺ + 3 H₂O", "free_energy_at_25_C_kJ_per_mol": {"ωB97M-V": 35.9, "PBE0-D3(BJ)": 33.1, "r²SCAN-D4": 35.8, "LC-ωPBE-D3(BJ)": 33.0, "ωB97M-V in C-PCM": 48.8}, "energy_without_thermal_terms_by_ωB97M-V_kJ_per_mol": -20.2, "centre": "Ge2", "centre's_charge": 0.05, "centre's_neighbours": [{"atoms": "Ge2–H4", "group": "H, which leaves", "length_ang": 1.541, "bond_order": 0.96, "charge": -0.07}, {"atoms": "Ge2–Si1", "group": "SiH₃", "length_ang": 2.391, "bond_order": 1.0, "charge": 0.44, "angle_from_the_leaving_atom": 109}, {"atoms": "Ge2–Si3", "group": "SiH₃", "length_ang": 2.391, "bond_order": 1.0, "charge": 0.43, "angle_from_the_leaving_atom": 110}, {"atoms": "Ge2–H13", "group": "H", "length_ang": 1.545, "bond_order": 0.97, "charge": -0.07, "angle_from_the_leaving_atom": 107}]}, {"point": "saddle 1", "what": "Between the two ends of its descents, Ge2–F5 forms, Ge2–H4 breaks, H17 moves from F5 to O7, H22 moves from O7 to O8 and H26 moves from O9 to H4.", "unstable_mode_per_cm": "705i", "that_mode_mostly_changes": ["O9–H26", "H4–H26"], "free_energy_at_25_C_kJ_per_mol": {"ωB97M-V": 137.8, "PBE0-D3(BJ)": 134.9, "r²SCAN-D4": 125.5, "LC-ωPBE-D3(BJ)": 142.2, "ωB97M-V in C-PCM": 143.9}, "energy_without_thermal_terms_by_ωB97M-V_kJ_per_mol": 88.7, "centre": "Ge2", "centre's_charge": 0.3, "centre's_neighbours": [{"atoms": "Ge2–H4", "group": "H₂, which leaves", "length_ang": 1.783, "bond_order": 0.41, "charge": -0.16}, {"atoms": "Ge2–Si1", "group": "SiH₃", "length_ang": 2.391, "bond_order": 0.97, "charge": 0.48, "angle_from_the_leaving_atom": 92}, {"atoms": "Ge2–Si3", "group": "SiH₃", "length_ang": 2.389, "bond_order": 0.98, "charge": 0.46, "angle_from_the_leaving_atom": 97}, {"atoms": "Ge2–F5", "group": "F", "length_ang": 2.21, "bond_order": 0.22, "charge": -0.61, "hydrogen_bonds_accepted": 1, "angle_from_the_leaving_atom": 177}, {"atoms": "Ge2–H13", "group": "H", "length_ang": 1.533, "bond_order": 0.96, "charge": -0.06, "angle_from_the_leaving_atom": 93}], "other_changing_bonds": [{"atoms": "H4–H26", "length_ang": 0.949, "bond_order": 0.45}, {"atoms": "F5–H17", "length_ang": 1.282, "bond_order": 0.29}, {"atoms": "O7–H17", "length_ang": 1.096, "bond_order": 0.54}, {"atoms": "O7–H22", "length_ang": 1.037, "bond_order": 0.63}, {"atoms": "O8–H22", "length_ang": 1.504, "bond_order": 0.2}, {"atoms": "O9–H26", "length_ang": 1.326, "bond_order": 0.33}]}, {"point": "the products' complex", "molecules": "GeSi₂H₇F + H₃O⁺ + H₂ + 3 H₂O", "free_energy_at_25_C_kJ_per_mol": {"ωB97M-V": 17.5, "PBE0-D3(BJ)": 28.5, "r²SCAN-D4": 24.0, "LC-ωPBE-D3(BJ)": 25.8, "ωB97M-V in C-PCM": 21.8}, "energy_without_thermal_terms_by_ωB97M-V_kJ_per_mol": -19.7, "centre": "Ge2", "centre's_charge": 0.53, "centre's_neighbours": [{"atoms": "Ge2–H4", "group": "H₂, which leaves", "length_ang": 4.455, "bond_order": 0, "charge": 0.0}, {"atoms": "Ge2–Si1", "group": "SiH₃", "length_ang": 2.403, "bond_order": 0.97, "charge": 0.44}, {"atoms": "Ge2–Si3", "group": "SiH₃", "length_ang": 2.4, "bond_order": 0.97, "charge": 0.45}, {"atoms": "Ge2–F5", "group": "F", "length_ang": 1.855, "bond_order": 0.54, "charge": -0.57, "hydrogen_bonds_accepted": 1}, {"atoms": "Ge2–H13", "group": "H", "length_ang": 1.541, "bond_order": 0.95, "charge": -0.06}], "imaginary_modes_counted_as_real_per_cm": ["24i"]}], "barrier": {"at_25_C_kJ_per_mol": {"ωB97M-V": 137.8, "PBE0-D3(BJ)": 134.9, "r²SCAN-D4": 125.5, "LC-ωPBE-D3(BJ)": 142.2, "ωB97M-V in C-PCM": 143.9}, "range_over_the_methods_kJ_per_mol": 18.4, "that_range_as_percent_of_ωB97M-V's_barrier": 13, "by_ωB97M-V_it_runs": "from the separate reactants to saddle 1", "its_parts_by_ωB97M-V_kJ_per_mol": {"energy_in_a_vacuum": 70.3, "the_continuum": 18.4, "zero_point_energy": -0.2, "thermal_enthalpy": 3.1, "minus_T_times_entropy": 46.2}, "the_same_rise_by_the_structures'_B3LYP-D4_kJ_per_mol": 134.2}, "rates": [{"celsius": 25, "barrier_by_ωB97M-V_kJ_per_mol": 137.8, "log10_of_the_rate_per_second_with_1_mol_per_L_of_etchant_with_its_parts_together": {"ωB97M-V": -11.3, "PBE0-D3(BJ)": -10.8, "r²SCAN-D4": -9.2, "LC-ωPBE-D3(BJ)": -12.1, "ωB97M-V in C-PCM": -12.4}}, {"celsius": 80, "barrier_by_ωB97M-V_kJ_per_mol": 147.1, "log10_of_the_rate_per_second_with_1_mol_per_L_of_etchant_with_its_parts_together": {"ωB97M-V": -8.9, "PBE0-D3(BJ)": -8.5, "r²SCAN-D4": -7.1, "LC-ωPBE-D3(BJ)": -9.5, "ωB97M-V in C-PCM": -9.8}}], "net_reaction": {"about": "That bond's reaction with the neutral reagent, between separate molecules in the continuum with no explicit water, each at 1 mol/L but for water, which is pure. Against eight measured equilibria, ωB97M-V's net reactions are 28 kJ/mol (109%) too favourable for the four in which HF replaces a borate's OH, and 6 (47%) off on average for the rest. Against the NBS tables (Wagman et al., J. Phys. Chem. Ref. Data 11, Suppl. 2, 1982), ωB97M-V in SMD hydrates a lone HF 14 kJ/mol (43%) too weakly, and a water 4 kJ/mol (16%) too strongly, which by itself makes the side with HF too high.", "smiles": "F + [SiH3][GeH2][SiH3] >> [F][GeH]([SiH3])[SiH3] + [H][H]", "free_energy_at_25_C_kJ_per_mol": {"ωB97M-V": -20.9, "PBE0-D3(BJ)": -12.3, "r²SCAN-D4": -25.2, "LC-ωPBE-D3(BJ)": -15.5, "CCSD(T)": -12.2, "ωB97M-V in C-PCM": -22.3}, "energy_without_thermal_terms_by_ωB97M-V_kJ_per_mol": -15.8}, "starts_in_the_search": 9906, "series": ["Ge–H, with H or SiH₃ on the centre, in which what changes is the number of SiH₃ groups on the centre", "MH–H with two M′H₃ groups, in which what changes is the elements M and M′", "GeH(SiH₃)₂–H with each etchant"], "structures_ang": {"the separate cluster": ["Si -1.481 -1.152 -0.720", "Ge -0.502 0.791 0.270", "Si 1.864 0.550 0.514", "H -1.223 -2.344 0.131", "H -2.951 -0.991 -0.875", "H -0.888 -1.396 -2.061", "H -0.806 2.025 -0.609", "H -1.141 1.042 1.655", "H 2.465 1.764 1.126", "H 2.170 -0.618 1.382", "H 2.494 0.328 -0.813"], "the reactants' complex": ["Si -2.095 1.829 -1.676", "Ge -1.242 -0.403 -1.588", "Si -2.240 -1.634 0.203", "H 0.289 -0.358 -1.418", "F 3.288 -0.047 -0.718", "O 1.973 1.881 -0.316", "O 1.996 -2.087 0.097", "O 0.879 -1.333 2.140", "O 0.276 1.271 1.690", "H -1.414 2.628 -2.729", "H -1.877 2.496 -0.364", "H -3.554 1.816 -1.959", "H -1.536 -1.121 -2.924", "H -1.544 -2.929 0.422", "H -2.194 -0.846 1.461", "H -3.664 -1.913 -0.122", "H 2.684 0.829 -0.548", "H 1.457 2.105 -1.109", "H 2.524 -1.304 -0.260", "H 1.309 1.685 0.401", "H 1.306 -2.283 -0.564", "H 1.493 -1.754 1.021", "H 0.647 -0.372 2.035", "H 1.482 -1.387 2.900", "H 0.422 1.845 2.460", "H -0.663 1.386 1.465"], "saddle 1": ["Si -2.407 -0.872 -2.712", "Ge -0.769 -0.244 -1.088", "Si -0.556 2.006 -0.315", "H 0.523 -0.163 -2.315", "F -2.429 -0.394 0.363", "O 2.591 0.343 1.101", "O -1.664 -0.458 2.614", "O 0.775 -1.164 2.569", "O 2.663 -0.047 -1.562", "H -3.494 0.137 -2.693", "H -1.815 -0.931 -4.072", "H -2.959 -2.202 -2.355", "H -0.069 -1.356 -0.298", "H 0.582 2.691 -0.978", "H -1.814 2.728 -0.624", "H -0.339 2.001 1.153", "H -2.029 -0.422 1.581", "H 3.461 0.106 1.463", "H 2.499 1.292 1.293", "H 2.647 0.087 -0.570", "H -1.742 0.433 2.996", "H -0.657 -0.705 2.604", "H 1.155 -1.215 3.460", "H 1.393 -0.595 2.049", "H 3.054 -0.926 -1.709", "H 1.400 -0.130 -1.955"], "the products' complex": ["Si 0.986 0.384 2.191", "Ge 0.204 -1.838 1.716", "Si 1.294 -3.104 -0.008", "H -1.307 -2.350 -2.444", "F -1.493 -1.560 1.022", "O -1.881 0.319 -0.753", "O -1.703 2.627 0.288", "O 0.247 0.582 -2.100", "O 0.751 3.026 -0.916", "H -0.141 1.188 2.724", "H 2.069 0.285 3.200", "H 1.509 1.001 0.950", "H -0.145 -2.654 2.976", "H 0.473 -4.290 -0.353", "H 1.472 -2.238 -1.198", "H 2.618 -3.530 0.509", "H -1.725 -2.741 -1.942", "H -1.878 1.232 -0.258", "H -1.011 0.337 -1.326", "H -1.777 -0.402 -0.075", "H -0.813 2.882 -0.056", "H -1.622 2.631 1.255", "H 0.933 -0.068 -1.875", "H 0.562 1.444 -1.734", "H 0.869 3.808 -1.480", "H 1.510 3.031 -0.311"]}, "run_times": ["search by a learned potential (OrbMol-v2) plus a model of solvation (26 atoms): 831 s on 32 vCPUs (AMD EPYC).", "convergence of saddles, with the descents to their ends, by B3LYP-D4 in C-PCM water, in PySCF (26 atoms): 835 s on 8 vCPUs (Intel Xeon).", "relaxation of the lowest candidates by B3LYP-D4 in C-PCM water, in PySCF, 2 runs (26 atoms): 503 to 521 s each on 8 vCPUs (AMD EPYC).", "vibrations by B3LYP-D4 in C-PCM water, in PySCF, 3 runs (26 atoms): 769 to 888 s each on 16 vCPUs (AMD EPYC, Intel Xeon).", "search by a learned potential (OrbMol-v2) plus a model of solvation, 3 runs (11 to 15 atoms): 16 to 392 s each on 16 vCPUs (AMD EPYC).", "relaxation of the lowest candidates by B3LYP-D4 in C-PCM water, in PySCF, 5 runs (2 to 15 atoms): 12 to 165 s each on 4 vCPUs (AMD EPYC, Intel Xeon).", "vibrations by B3LYP-D4 in C-PCM water, in PySCF, 5 runs (2 to 15 atoms): 4 to 311 s each on 4 vCPUs (AMD EPYC).", "search by a learned potential (OrbMol-v2) plus a model of solvation, 2 runs (2 atoms): 11 to 13 s each on 4 vCPUs (AMD EPYC).", "def2-TZVPD single points in PySCF, in four functionals in SMD water, and in ωB97M-V also in C-PCM and a vacuum, 8 runs (2 to 26 atoms): 5 to 710 s each on 4 vCPUs (AMD EPYC)."]}